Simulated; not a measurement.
{"formula": "Sr3Cu4Si4", "space_group": "Immm", "property": "relaxed structure and formation energy", "method": {"name": "r²SCAN", "program": "dft", "known_error": "On alloys and other crystals with few anions or none in our tests, it missed measured formation enthalpies by 0.05 eV per atom and volumes by 1.5% on average. Its competing phases and elements may have used any of our builds. Put on one zero, their energies agreed within 0.13 meV per atom in nine of ten, but about one magnetic run in fifty ended in another state."}, "notes": ["A learned potential took the relaxation's first steps, and DFT finished it. No distortion of lower symmetry was looked for, except any that an order of spins or orbitals brings, so the crystal may be unstable against one.", "The hull is built from a list of measured and predicted phases of these elements, in the same method. Most of those were relaxed by a learned potential and then loosely by DFT, which in a few left the potential's cell as it was.", "In our tests the cohesive energies of 22 transition metals missed by 0.4 eV per atom on average, and a compound carries its elements' errors in proportion.", "The states at the Fermi level are averaged over about 0.1 eV.", "A label such as Sr1 counts that element's sites, in the structure's order.", "The formation energy is relative to fcc Sr (ferromagnetic in r²SCAN, unlike the real metal; the moments lower that metal by about 8 meV per Sr atom), fcc Cu and diamond Si.", "Our list of phases has no other structure of this formula, so none was compared."], "structure": {"cell": {"a": 4.201, "b": 4.368, "c": 23.906}, "sites": [["Sr", "2a", 0, 0, 0], ["Sr", "4j", 0.5, 0, 0.1503], ["Cu", "4i", 0, 0, 0.2493], ["Cu", "4j", 0.5, 0, 0.401], ["Si", "4i", 0, 0, 0.4501], ["Si", "4j", 0.5, 0, 0.2999]], "relaxed_in": "r²SCAN", "before_relaxation": {"source": "a calculated one from the Alexandria database", "space_group": "Immm", "cell": {"a": 4.229, "b": 4.386, "c": 24.015}, "sites": [["Sr", "2a", 0, 0, 0], ["Sr", "4j", 0.5, 0, 0.1499], ["Cu", "4i", 0, 0, 0.2496], ["Cu", "4j", 0.5, 0, 0.401], ["Si", "4i", 0, 0, 0.4503], ["Si", "4j", 0.5, 0, 0.2998]]}}, "values": {"formation_energy_eV_per_atom": -0.375, "energy_above_hull_meV_per_atom": 42, "cohesive_energy_eV_per_atom": 3.98, "band_gap_eV": 0.0, "states_at_fermi_level_per_eV_per_atom": 0.43, "unenhanced_sommerfeld_coefficient_mJ_per_K2_per_mol_of_atoms": 1.0, "density_g_per_cm3": 4.77, "volume_Å3_per_atom": 19.94, "magnetic_order": "none", "dimensions_of_bonding": 3, "is_polar": false, "nearest_neighbours_Å": {"Si–Si": 2.39, "Cu–Si": 2.41, "Sr–Cu": 3.17}, "neighbours": {"Sr1": "4 Cu at 3.22 Å and 8 Si at 3.26 Å", "Sr2": "8 Cu (2 at 3.17, 2 at 3.24 and 4 at 3.27 Å) and 6 Si (2 at 3.25 and 4 at 3.26 Å) [1 more Si at 3.58 Å]", "Cu1": "4 Si (2 at 2.42 and 2 at 2.48 Å), 4 Cu at 3.03 Å and 4 Sr (2 at 3.17 and 2 at 3.24 Å)", "Cu2": "3 Si (2 at 2.41 and 1 at 2.42 Å) and 6 Sr (2 at 3.22 and 4 at 3.27 Å)", "Si1": "1 Si at 2.39 Å, 2 Cu at 2.41 Å and 6 Sr (2 at 3.25 and 4 at 3.26 Å)", "Si2": "5 Cu (3 at 2.42 and 2 at 2.48 Å) and 4 Sr at 3.26 Å [1 more Sr at 3.58 Å]"}, "lowest_mixture_of_other_formulas": [{"formula": "Sr2CuSi3", "space_group": "Fmmm", "share_of_atoms": 0.545, "formation_energy_eV_per_atom": -0.549, "structure_is_from": "OQMD"}, {"formula": "Sr2Cu3Si2", "space_group": "R-3m", "share_of_atoms": 0.318, "formation_energy_eV_per_atom": -0.369, "structure_is_from": "our own calculations"}, {"formula": "Cu", "share_of_atoms": 0.136}], "energy_above_that_mixture_meV_per_atom": 42}, "notes_on_the_results": {"notes": ["The relaxed crystal is itself among the listed phases, one from Alexandria.", "No lower state came from starting with parallel or opposed spins."]}, "run_times": {"relaxation_and_ground_state": ["The learned potential PET-MAD, first guess at the structure, which DFT may not use (11 atoms): 12 s on 4 vCPUs (AMD EPYC).", "r²SCAN single point, 9 runs (11 atoms): from 12 s (144 k-points, light settings) to 32 s (144 k-points, spin-polarised, light settings) on 4 vCPUs (AMD EPYC), summing to 3.1 min.", "r²SCAN single point, 3 runs: from 9 s (11 atoms, 480 k-points) to 30 s (22 atoms, 72 k-points, spin-polarised, light settings) on 16 vCPUs (AMD EPYC), summing to 59 s.", "r²SCAN relaxation, 2 runs (11 atoms): 11 s (200 k-points, 4 steps) and 16 s (480 k-points, 3 steps) on 16 vCPUs (AMD EPYC).", "r²SCAN single point with band energies (11 atoms, 200 k-points, bands at 186 k-points): 13 s on 16 vCPUs (AMD EPYC).", "Together these used 40 vCPU-minutes."]}}